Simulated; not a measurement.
{"formula": "YF3", "space_group": "P-3c1", "property": "point defect", "of": {"defect": "Ti on Y's site"}, "method": {"name": "r²SCAN supercell at one k-point, searched from several starting structures in PBEsol, corrected for its size, and set against HSE06's band edges", "program": "VASP 6.6.1, with our DFT code for the band edges and the permittivity, and pydefect 0.10.1 for the correction", "known_error": "Twenty donors' levels were 0.15 eV from measured ones on average, but the seven deeper than 0.1 eV were 0.4 off and the worst 1.4; formation energies were 0.5 eV off for Schottky and Frenkel pairs, nearly all in halides, and a like calculation of neutral oxygen vacancies was 0.8 eV off."}, "notes": ["Charges from +2 to −3 were calculated, in a supercell of 72 atoms whose images lie 9.7 Å apart. There, at one mean-value k-point, away from Γ, VASP relaxed 28 defect structures with PBEsol, and then, with r²SCAN, the best at each charge that the defect held. A relaxation stops, often at its first step in the second functional, once it is predicted to gain under 4 meV more in the first or 8 meV in the second, and that gain is counted. One that runs out of steps may have up to 50 meV left. The size correction (after Kumagai and Oba) uses a static permittivity of 12.5 to 14.4 by axis.", "Each charge's spin was chosen at a k-point that splits degenerate levels, and in PBEsol unless another came close there, so a higher one may be the true one. Only the nearest neighbours are listed, so longer bonds may be left out.", "The remaining notes are on the crystal's structure and ground state.", "A real form can lie above another if it is made at high pressure or temperature. DFT can also misrank two forms, as r²SCAN puts rutile above anatase, and hcp Co above bcc.", "The gap of a halide in r²SCAN is typically 25 to 35% too narrow, by our tests."], "caution": "Some of these results are doubtful; see the notes after them.", "structure": {"cell": {"a": 6.765, "c": 6.95}, "sites": [["Y", "6f", 0.3458, 0, 0.25], ["F", "2a", 0, 0, 0.25], ["F", "4d", "1/3", "2/3", 0.1822], ["F", "12g", 0.0675, 0.3742, 0.9211]], "relaxed_in": "r²SCAN", "starting_structure": "a calculated one from the Materials Project"}, "values": {"stable_charges": null, "transition_levels": null, "formation_energy_with_fermi_level_at_valence_band_top_eV": null, "formation_energy_with_fermi_level_in_mid_gap_eV": null}, "ground_state": {"method": "r²SCAN", "program": "our DFT code", "energy_above_hull_meV_per_atom": 27, "magnetic_order": "none"}, "notes_on_the_results": {"notes": ["The band edges are HSE06's, by our DFT code, 10.0 eV apart. Aligned by the mean electrostatic potential, HSE06's valence-band top lies 1.08 eV below r²SCAN's, and its conduction-band bottom 0.48 eV above r²SCAN's, whose gap is 8.46 eV with the supercell's settings. Unless it is said below, a deep level stays put while those edges move, so its depth changes by that edge's shift.", "The defect's levels aren't settled, since at a charge of +1 the whole cell rearranged. Started from the same rearrangement, the perfect supercell gains nothing that matters in PBEsol, so the rearrangement is the defect's own, and reaches too far for this cell.", "The study goes on without counting those runs of the defect, so none of the numbers below is settled. As the Fermi level rises through the gap, the defect's charge goes from +2 to +1, then 0, then −1, then −3. (+2/+1) lies 0.92 eV above the valence-band top and 9.10 eV below the conduction-band bottom. (+1/0) lies 4.74 eV above the valence-band top and 5.28 eV below the conduction-band bottom. (0/−1) lies 6.34 eV above the valence-band top and 3.68 eV below the conduction-band bottom. (−1/−3) lies 9.15 eV above the valence-band top and 0.87 eV below the conduction-band bottom. It takes more than one electron at once (negative U), and there the charge −2 lies 0.41 eV higher.", "At a charge of +1, it has 7 F at 1.87 to 2.06 Å, where Y had 9 F at 2.26 to 2.47 Å (of which 2 F are now 2.88 to 3.02 Å away), and lies 0.3 Å off the site. At a charge of 0, with one unpaired electron and 97% of the atoms' spin on one Ti, it has 7 F at 2.03 to 2.22 Å, where Y had 9 F at 2.26 to 2.47 Å (of which 2 F are now 2.87 to 2.90 Å away), and lies 0.3 Å off the site. At a charge of +2, with one unpaired electron and 82% of the atoms' spin on two F, it has 7 F at 1.91 to 2.00 Å, where Y had 9 F at 2.26 to 2.47 Å (of which 2 F are now 2.93 Å away), and lies 0.4 Å off the site, and one F atom has moved 0.9 Å towards the defect's site. At a charge of −1, with two unpaired electrons and 98% of the atoms' spin on one Ti, it has 7 F at 2.15 to 2.46 Å, where Y had 9 F at 2.26 to 2.47 Å (of which 2 F are now 2.76 to 2.91 Å away), and lies 0.3 Å off the site. At a charge of −3, with two unpaired electrons and 89% of the atoms' spin on one Ti, it has 5 F at 2.06 to 2.17 Å, where Y had 9 F at 2.26 to 2.47 Å (of which 5 F are now 2.82 to 3.57 Å away), and lies 1.2 Å off the site, and one F atom has moved 2.1 Å off its site.", "Formation energy, not settled: 1.45 eV with the Fermi level in mid-gap (−4.20 eV at the valence-band top and −3.97 eV at the conduction-band bottom), under the conditions of growth that favour the defect most, with chemical potentials, counted from the elements at 0 K, of −2.63 eV for Ti and −5.86 eV for Y, in equilibrium with solid TiF₃ from the Materials Project. Where the energy is below zero, the defect would form until it had moved the Fermi level.", "At a charge of +1 the defect can capture an electron from the conduction-band bottom, which frees 5.28 eV. Its luminescence isn't settled, since its levels aren't, so these numbers are only for information. The atoms then move, by 4.1 amu^½ Å in mass-weighted distance, and give 1.87 eV to phonons, so the emission peaks at 3.41 eV. Of that relaxation, 0.64 eV is the correction for the cell's size, mostly for the ions' polarisation beyond it. The motion and its forces are only those within the cell. By the forces that set off that motion, the phonons' mean energy is 56 meV, and so the Huang–Rhys factor is 33. That makes the band 0.76 eV wide at half its height in the cold, and 0.86 eV at 300 K. The two states' parabolas cross 1.6 eV up, which is the classical barrier to capture without light. Any error in HSE06's gap passes into these energies.", "At a charge of +1 and −3 at least one starting structure didn't settle, or rearranged the whole cell, and is left out. Where Ti has a partly filled d or f shell, its levels are less sure, since r²SCAN misplaces such a shell.", "These further numbers aren't settled. Another state at a charge of +1 isn't counted, since the whole cell rearranged. If it is counted, then by r²SCAN's own states, at +2, +1, 0, −1, −2 and −3, (+2/+1) lies 0.83 eV above the valence-band top, and (+1/0) lies 4.82 eV above the valence-band top.", "The remaining notes are on the crystal's structure and ground state.", "The crystal lies 27 meV per atom above another structure of this formula, a measured one (COD 4124705) in space group Pnma."]}, "run_times": {"this_property": ["Our DFT code, r²SCAN single point (24 atoms, 48 k-points): 8 s on 4 vCPUs (Intel Xeon 6975P-C).", "Our DFT code, HSE06 single point (24 atoms, 18 k-points): 24 s on 16 vCPUs (AMD EPYC).", "Our DFT code, r²SCAN single point with band energies (24 atoms, 5×5×5 k-mesh, bands at 4 k-points): 8 s on 4 vCPUs (AMD EPYC 9R45).", "Our DFT code, r²SCAN DFPT Γ-point phonons, permittivity and Born charges with their ground state (24 atoms, 48 k-points, further k-points of its own for the field's response): 49 s on 16 vCPUs (AMD EPYC).", "pydefect, finite-size charge corrections, 32 runs: 2 to 3 s each on 4 vCPUs (AMD EPYC), summing to 80 s.", "Its runs, timed or not, include those on the perfect crystal, and any on an element, but not those behind its hull of competing phases."]}}